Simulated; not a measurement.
{"material": "amorphous Ti₀.₇Ba₀.₃O₁.₄₆N₀.₁₆ on GaN", "family": "amorphous insulators on GaN and silicon carbide", "design": {"channel": "GaN", "host": "Ti", "guest": "Ba", "share": 0.3, "nitrogen": 0.1}, "what": "one periodic stack of amorphous Ti₀.₇Ba₀.₃O₁.₄₆N₀.₁₆ and GaN(0001), with two interfaces", "formula": "Ba12Ga120Ti28H18N128O65", "method": "Quenched from the melt with the learned potential PET-MAD, and partly relaxed in r²SCAN with the channel's inner planes held. The barriers use this stack's line-up, HSE06 edges for the channel, and dielectric-dependent PBE0 edges for the vibrating glass. The channel is two mirrored halves, whose backs are capped with hydrogen and face each other across a gap.", "check_against_measurements": {"summary": "Barriers for holes were compared with 18 photoemission values from three groups, mostly of simple oxides on GaN. A change of insulator within one group's values was 0.63 eV off, against 1.03 eV for predicting no change, but among the metal oxides alone it was hardly better than predicting no change. Barriers for electrons failed the same check (1.6 eV off, no better than no change), and oxynitrides, the interface's own dipole and the other properties are unchecked.", "properties": {"barrier for holes": {"bar": "missed, with an error in a change of 0.63 eV, where 0.5 was allowed and predicting no change gives 1.03", "least_change_taken_as_resolved": "0.65 eV"}}, "failed": {"barrier for electrons": "an error in a change of 1.63 eV, against a bar of 0.50 and 1.60 for predicting no change"}}, "known_limit": "Against 12 measured cases on GaN and SiC, ten of this method's conduction edges were within about 0.8 eV, as often high as low. MgO's was about 3 eV too low, and that of an oxide of Al and Ti 1.5 eV too high. So a change in the barrier for electrons between insulators was no better than predicting none.", "caveats": ["By our own rule, a cell is partly crystallised if its cations' strongest Bragg peak is over half a perfect crystal's. Glassy ones have 0.15 to 0.4 of it, and some lie between.", "The hybrid's gaps of these glasses can miss those of real films by about 2 eV either way. Silica's is 9.9 eV against a measured 8.9 (Afanas'ev and Stesmans, 2000), and MgO's barriers on GaN are 2.3 eV for holes and 0.1 for electrons, against a measured 1.2 and 2.8 (Supardan and colleagues, 2019)."], "against_photoemission": "This very pair wasn't compared. In the check's TiO₂ on GaN, the insulator's conduction edge over the channel's valence edge is 0.53 eV above one group's measured value, and the barrier for holes is 0.34 eV above one group's measured value. Nitrogen moves the valence edge, and this design may miss by another amount.", "quench_ps": 13.8, "partly_crystallised": false, "strongest_bragg_peak_of_the_cations": 0.233, "barriers_ev": {"electrons": 1.041, "holes": 0.46}, "r2scan_gap_at_one_k_point_ev": 1.829, "largest_force_left_ev_angstrom": 0.052, "structure_from_learned_potential": {"lattice_angstrom": [[9.567, 5.524, 0.0], [-9.567, 5.524, 0.0], [0.0, 0.0, 46.193]], "sites_fractional": [["Ga", 0.0026, 0.4982, 0.6072], ["Ga", 0.1726, 0.8333, 0.6079], ["Ga", 0.0034, 0.9989, 0.6062], ["Ga", 0.1628, 0.3295, 0.608], ["Ga", 0.3537, 0.6691, 0.6067], ["Ga", 0.3365, 0.1702, 0.604], ["Ga", 0.5016, 0.5186, 0.6058], ["Ga", 0.654, 0.8167, 0.6064], ["Ga", 0.505, 0.0041, 0.606], ["Ga", 0.6674, 0.3397, 0.6062], ["Ga", 0.8401, 0.6706, 0.6075], ["Ga", 0.8308, 0.1622, 0.6087], ["N", 0.1768, 0.666, 0.5959], ["N", 0.3365, 0.002, 0.5929], ["N", 0.1672, 0.167, 0.5926], ["N", 0.3258, 0.4932, 0.5925], ["N", 0.5038, 0.8413, 0.5915], ["N", 0.5011, 0.3442, 0.5943], ["N", 0.6758, 0.6664, 0.5914], ["N", 0.8282, 0.9916, 0.596], ["N", 0.6686, 0.1711, 0.5933], ["N", 0.8387, 0.5045, 0.5933], ["N", 0.0079, 0.8341, 0.5933], ["N", 0.9977, 0.3282, 0.5937], ["Ga", 0.1681, 0.6665, 0.552], ["Ga", 0.3335, 0.9994, 0.5507], ["Ga", 0.1665, 0.1672, 0.5506], ["Ga", 0.3316, 0.4984, 0.5505], ["Ga", 0.5003, 0.8344, 0.55], ["Ga", 0.5008, 0.3354, 0.551], ["Ga", 0.6684, 0.6666, 0.55], ["Ga", 0.8323, 0.999, 0.5519], ["Ga", 0.6673, 0.1672, 0.5511], ["Ga", 0.8343, 0.5011, 0.5512], ["Ga", 0.0009, 0.8331, 0.5511], ["Ga", 0.9998, 0.3325, 0.5515], ["N", 0.0, 0.5, 0.5373], ["N", 0.1667, 0.8333, 0.5373], ["N", 0.0, 0.0, 0.5373], ["N", 0.1667, 0.3333, 0.5373], ["N", 0.3333, 0.6667, 0.5373], ["N", 0.3333, 0.1667, 0.5373], ["N", 0.5, 0.5, 0.5373], ["N", 0.6667, 0.8333, 0.5373], ["N", 0.5, 0.0, 0.5373], ["N", 0.6667, 0.3333, 0.5373], ["N", 0.8333, 0.6667, 0.5373], ["N", 0.8333, 0.1667, 0.5373], ["Ga", 0.0, 0.5, 0.4949], ["Ga", 0.1667, 0.8333, 0.4949], ["Ga", 0.0, 0.0, 0.4949], ["Ga", 0.1667, 0.3333, 0.4949], ["Ga", 0.3333, 0.6667, 0.4949], ["Ga", 0.3333, 0.1667, 0.4949], ["Ga", 0.5, 0.5, 0.4949], ["Ga", 0.6667, 0.8333, 0.4949], ["Ga", 0.5, 0.0, 0.4949], ["Ga", 0.6667, 0.3333, 0.4949], ["Ga", 0.8333, 0.6667, 0.4949], ["Ga", 0.8333, 0.1667, 0.4949], ["N", 0.1667, 0.6667, 0.4811], ["N", 0.3333, 1.0, 0.4811], ["N", 0.1667, 0.1667, 0.4811], ["N", 0.3333, 0.5, 0.4811], ["N", 0.5, 0.8333, 0.4811], ["N", 0.5, 0.3333, 0.4811], ["N", 0.6667, 0.6667, 0.4811], ["N", 0.8333, 1.0, 0.4811], ["N", 0.6667, 0.1667, 0.4811], ["N", 0.8333, 0.5, 0.4811], ["N", 0.0, 0.8333, 0.4811], ["N", 1.0, 0.3333, 0.4811], ["Ga", 0.1667, 0.6667, 0.4387], ["Ga", 0.3333, 1.0, 0.4387], ["Ga", 0.1667, 0.1667, 0.4387], ["Ga", 0.3333, 0.5, 0.4387], ["Ga", 0.5, 0.8333, 0.4387], ["Ga", 0.5, 0.3333, 0.4387], ["Ga", 0.6667, 0.6667, 0.4387], ["Ga", 0.8333, 1.0, 0.4387], ["Ga", 0.6667, 0.1667, 0.4387], ["Ga", 0.8333, 0.5, 0.4387], ["Ga", 0.0, 0.8333, 0.4387], ["Ga", 1.0, 0.3333, 0.4387], ["N", 0.0, 0.5, 0.4249], ["N", 0.1667, 0.8333, 0.4249], ["N", 0.0, 0.0, 0.4249], ["N", 0.1667, 0.3333, 0.4249], ["N", 0.3333, 0.6667, 0.4249], ["N", 0.3333, 0.1667, 0.4249], ["N", 0.5, 0.5, 0.4249], ["N", 0.6667, 0.8333, 0.4249], ["N", 0.5, 0.0, 0.4249], ["N", 0.6667, 0.3333, 0.4249], ["N", 0.8333, 0.6667, 0.4249], ["N", 0.8333, 0.1667, 0.4249], ["Ga", 0.0, 0.5, 0.3825], ["Ga", 0.1667, 0.8333, 0.3825], ["Ga", 0.0, 0.0, 0.3825], ["Ga", 0.1667, 0.3333, 0.3825], ["Ga", 0.3333, 0.6667, 0.3825], ["Ga", 0.3333, 0.1667, 0.3825], ["Ga", 0.5, 0.5, 0.3825], ["Ga", 0.6667, 0.8333, 0.3825], ["Ga", 0.5, 0.0, 0.3825], ["Ga", 0.6667, 0.3333, 0.3825], ["Ga", 0.8333, 0.6667, 0.3825], ["Ga", 0.8333, 0.1667, 0.3825], ["N", 0.1667, 0.6667, 0.3686], ["N", 0.3333, 1.0, 0.3686], ["N", 0.1667, 0.1667, 0.3686], ["N", 0.3333, 0.5, 0.3686], ["N", 0.5, 0.8333, 0.3686], ["N", 0.5, 0.3333, 0.3686], ["N", 0.6667, 0.6667, 0.3686], ["N", 0.8333, 1.0, 0.3686], ["N", 0.6667, 0.1667, 0.3686], ["N", 0.8333, 0.5, 0.3686], ["N", 0.0, 0.8333, 0.3686], ["N", 1.0, 0.3333, 0.3686], ["H", 0.3333, 1.0, 0.3466], ["H", 0.1667, 0.1667, 0.3466], ["H", 0.3333, 0.5, 0.3466], ["H", 0.5, 0.8333, 0.3466], ["H", 0.6667, 0.6667, 0.3466], ["H", 0.6667, 0.1667, 0.3466], ["H", 0.8333, 0.5, 0.3466], ["H", 0.0, 0.8333, 0.3466], ["H", 1.0, 0.3333, 0.3466], ["Ga", 0.9936, 0.4996, 0.9996], ["Ga", 0.165, 0.8317, 0.9997], ["Ga", 0.9983, 0.0022, 0.0001], ["Ga", 0.161, 0.3358, 0.9988], ["Ga", 0.3334, 0.6646, 0.0009], ["Ga", 0.3322, 0.1674, 0.0017], ["Ga", 0.4965, 0.4972, 0.0001], ["Ga", 0.666, 0.8355, 0.9981], ["Ga", 0.5005, 0.0033, 0.0007], ["Ga", 0.6643, 0.3332, 0.0008], ["Ga", 0.8289, 0.6653, 0.9998], ["Ga", 0.8318, 0.1696, 0.9996], ["N", 0.1642, 0.6647, 0.0128], ["N", 0.3312, 0.9989, 0.0143], ["N", 0.1651, 0.1711, 0.0137], ["N", 0.33, 0.4964, 0.0143], ["N", 0.4999, 0.8345, 0.0134], ["N", 0.4985, 0.3332, 0.0144], ["N", 0.6621, 0.6673, 0.0128], ["N", 0.8311, 0.0022, 0.0135], ["N", 0.6677, 0.1692, 0.0145], ["N", 0.8298, 0.5005, 0.0146], ["N", 0.9969, 0.8322, 0.0134], ["N", 0.9967, 0.3348, 0.0137], ["Ga", 0.1661, 0.6663, 0.0558], ["Ga", 0.3331, 0.9996, 0.0564], ["Ga", 0.1663, 0.1677, 0.0561], ["Ga", 0.3327, 0.4989, 0.0562], ["Ga", 0.5008, 0.8336, 0.0559], ["Ga", 0.5002, 0.3336, 0.0565], ["Ga", 0.6661, 0.6671, 0.0556], ["Ga", 0.8329, 0.0003, 0.0558], ["Ga", 0.6674, 0.1672, 0.0564], ["Ga", 0.833, 0.5001, 0.0564], ["Ga", 0.9996, 0.8331, 0.0559], ["Ga", 0.9998, 0.3334, 0.056], ["N", 0.0, 0.5, 0.0701], ["N", 0.1667, 0.8333, 0.0701], ["N", 0.0, 0.0, 0.0701], ["N", 0.1667, 0.3333, 0.0701], ["N", 0.3333, 0.6667, 0.0701], ["N", 0.3333, 0.1667, 0.0701], ["N", 0.5, 0.5, 0.0701], ["N", 0.6667, 0.8333, 0.0701], ["N", 0.5, 0.0, 0.0701], ["N", 0.6667, 0.3333, 0.0701], ["N", 0.8333, 0.6667, 0.0701], ["N", 0.8333, 0.1667, 0.0701], ["Ga", 0.0, 0.5, 0.1124], ["Ga", 0.1667, 0.8333, 0.1124], ["Ga", 0.0, 0.0, 0.1124], ["Ga", 0.1667, 0.3333, 0.1124], ["Ga", 0.3333, 0.6667, 0.1124], ["Ga", 0.3333, 0.1667, 0.1124], ["Ga", 0.5, 0.5, 0.1124], ["Ga", 0.6667, 0.8333, 0.1124], ["Ga", 0.5, 0.0, 0.1124], ["Ga", 0.6667, 0.3333, 0.1124], ["Ga", 0.8333, 0.6667, 0.1124], ["Ga", 0.8333, 0.1667, 0.1124], ["N", 0.1667, 0.6667, 0.1263], ["N", 0.3333, 1.0, 0.1263], ["N", 0.1667, 0.1667, 0.1263], ["N", 0.3333, 0.5, 0.1263], ["N", 0.5, 0.8333, 0.1263], ["N", 0.5, 0.3333, 0.1263], ["N", 0.6667, 0.6667, 0.1263], ["N", 0.8333, 1.0, 0.1263], ["N", 0.6667, 0.1667, 0.1263], ["N", 0.8333, 0.5, 0.1263], ["N", 0.0, 0.8333, 0.1263], ["N", 1.0, 0.3333, 0.1263], ["Ga", 0.1667, 0.6667, 0.1687], ["Ga", 0.3333, 1.0, 0.1687], ["Ga", 0.1667, 0.1667, 0.1687], ["Ga", 0.3333, 0.5, 0.1687], ["Ga", 0.5, 0.8333, 0.1687], ["Ga", 0.5, 0.3333, 0.1687], ["Ga", 0.6667, 0.6667, 0.1687], ["Ga", 0.8333, 1.0, 0.1687], ["Ga", 0.6667, 0.1667, 0.1687], ["Ga", 0.8333, 0.5, 0.1687], ["Ga", 0.0, 0.8333, 0.1687], ["Ga", 1.0, 0.3333, 0.1687], ["N", 0.0, 0.5, 0.1825], ["N", 0.1667, 0.8333, 0.1825], ["N", 0.0, 0.0, 0.1825], ["N", 0.1667, 0.3333, 0.1825], ["N", 0.3333, 0.6667, 0.1825], ["N", 0.3333, 0.1667, 0.1825], ["N", 0.5, 0.5, 0.1825], ["N", 0.6667, 0.8333, 0.1825], ["N", 0.5, 0.0, 0.1825], ["N", 0.6667, 0.3333, 0.1825], ["N", 0.8333, 0.6667, 0.1825], ["N", 0.8333, 0.1667, 0.1825], ["Ga", 0.0, 0.5, 0.2249], ["Ga", 0.1667, 0.8333, 0.2249], ["Ga", 0.0, 0.0, 0.2249], ["Ga", 0.1667, 0.3333, 0.2249], ["Ga", 0.3333, 0.6667, 0.2249], ["Ga", 0.3333, 0.1667, 0.2249], ["Ga", 0.5, 0.5, 0.2249], ["Ga", 0.6667, 0.8333, 0.2249], ["Ga", 0.5, 0.0, 0.2249], ["Ga", 0.6667, 0.3333, 0.2249], ["Ga", 0.8333, 0.6667, 0.2249], ["Ga", 0.8333, 0.1667, 0.2249], ["N", 0.1667, 0.6667, 0.2388], ["N", 0.3333, 1.0, 0.2388], ["N", 0.1667, 0.1667, 0.2388], ["N", 0.3333, 0.5, 0.2388], ["N", 0.5, 0.8333, 0.2388], ["N", 0.5, 0.3333, 0.2388], ["N", 0.6667, 0.6667, 0.2388], ["N", 0.8333, 1.0, 0.2388], ["N", 0.6667, 0.1667, 0.2388], ["N", 0.8333, 0.5, 0.2388], ["N", 0.0, 0.8333, 0.2388], ["N", 1.0, 0.3333, 0.2388], ["H", 0.3333, 1.0, 0.2608], ["H", 0.1667, 0.1667, 0.2608], ["H", 0.3333, 0.5, 0.2608], ["H", 0.5, 0.8333, 0.2608], ["H", 0.6667, 0.6667, 0.2608], ["H", 0.6667, 0.1667, 0.2608], ["H", 0.8333, 0.5, 0.2608], ["H", 0.0, 0.8333, 0.2608], ["H", 1.0, 0.3333, 0.2608], ["O", 0.5066, 0.6727, 0.6319], ["Ti", 0.496, 0.7185, 0.832], ["O", 0.8156, 0.1682, 0.6484], ["Ti", 0.6537, 0.663, 0.7581], ["O", 0.1803, 0.3859, 0.7356], ["Ti", 0.3479, 0.9999, 0.6618], ["O", 0.9714, 0.0275, 0.7615], ["O", 0.6582, 0.0765, 0.7298], ["O", 0.95, 0.4771, 0.9602], ["O", 0.1862, 0.04, 0.8052], ["O", 0.4893, 0.8104, 0.7966], ["O", 0.5444, 0.4699, 0.7725], ["Ti", 0.7292, 0.2681, 0.7323], ["O", 0.7618, 0.7518, 0.7944], ["O", 0.3814, 0.3488, 0.6933], ["O", 0.0763, 0.6133, 0.8526], ["Ti", 0.4616, 0.303, 0.9331], ["Ti", 0.8144, 0.3253, 0.6607], ["O", 0.6484, 0.3247, 0.9605], ["O", 0.9043, 0.3067, 0.7488], ["O", 0.3541, 0.6488, 0.962], ["Ti", 0.3421, 0.4799, 0.7132], ["N", 0.0119, 0.3741, 0.8003], ["O", 0.3187, 0.59, 0.6901], ["O", 0.0257, 0.2518, 0.907], ["Ti", 0.7929, 0.7636, 0.8358], ["O", 0.3891, 0.5895, 0.9089], ["O", 0.7409, 0.5842, 0.8421], ["Ba", 0.6741, 0.6965, 0.9096], ["O", 0.3691, 0.7439, 0.8547], ["O", 0.1978, 0.8145, 0.8876], ["N", 0.1629, 0.0987, 0.6997], ["O", 0.4886, 0.9832, 0.6464], ["Ti", 0.9424, 0.8559, 0.672], ["Ti", 0.532, 0.3032, 0.7709], ["Ba", 0.681, 0.5243, 0.6917], ["O", 0.0939, 0.5287, 0.9101], ["O", 0.8659, 0.965, 0.9064], ["O", 0.4663, 0.4644, 0.9598], ["Ti", 0.3308, 0.4941, 0.9416], ["O", 0.7463, 0.0681, 0.7882], ["Ba", 0.0943, 0.6083, 0.6945], ["Ti", 0.1605, 0.9976, 0.9466], ["O", 0.6979, 0.8565, 0.9579], ["O", 0.8133, 0.3277, 0.9164], ["O", 0.8127, 0.8819, 0.688], ["O", 0.8384, 0.7094, 0.6462], ["Ti", 0.0711, 0.0072, 0.8372], ["O", 0.7194, 0.3375, 0.7733], ["Ti", 0.7914, 0.49, 0.938], ["Ti", 0.5701, 0.9546, 0.7639], ["Ti", 0.3014, 0.7274, 0.778], ["O", 0.2751, 0.5551, 0.7805], ["O", 0.992, 0.8243, 0.8471], ["Ti", 0.6415, 0.1559, 0.9347], ["O", 0.3236, 0.1575, 0.9612], ["O", 0.3745, 0.007, 0.8449], ["O", 0.1722, 0.8476, 0.9595], ["Ba", 0.088, 0.8879, 0.748], ["O", 0.4173, 0.535, 0.8319], ["N", 0.3222, 0.3145, 0.9115], ["N", 0.2346, 0.8159, 0.8053], ["O", 0.1476, 0.3721, 0.9584], ["Ba", 0.2044, 0.4628, 0.8658], ["N", 0.6602, 0.7966, 0.8525], ["O", 0.1467, 0.1767, 0.8597], ["N", 0.8193, 0.3638, 0.699], ["O", 0.1688, 0.3133, 0.648], ["O", 0.1934, 0.8445, 0.6484], ["Ti", 0.353, 0.0319, 0.8075], ["O", 0.0438, 0.0175, 0.6457], ["Ba", 0.9405, 0.137, 0.7148], ["O", 0.8004, 0.6256, 0.9606], ["O", 0.4029, 0.8229, 0.7451], ["Ba", 0.5567, 0.8352, 0.6937], ["Ba", 0.3887, 0.8296, 0.9232], ["O", 0.6723, 0.3477, 0.646], ["Ti", 0.249, 0.8049, 0.8476], ["N", 0.9122, 0.9908, 0.8231], ["Ba", 0.5826, 0.3247, 0.8608], ["Ti", 0.199, 0.1799, 0.6639], ["Ti", 0.0835, 0.4453, 0.764], ["Ba", 0.2639, 0.3207, 0.7972], ["O", 0.5011, 0.1737, 0.9148], ["O", 0.5645, 0.2898, 0.7278], ["O", 0.1044, 0.6208, 0.7573], ["Ti", 0.1476, 0.1775, 0.9001], ["O", 0.6763, 0.8535, 0.7543], ["O", 0.3388, 0.1528, 0.6451], ["O", 0.7894, 0.661, 0.7413], ["O", 0.5211, 0.6036, 0.7254], ["O", 0.5267, 0.0266, 0.9618], ["Ti", 0.3549, 0.1868, 0.7153], ["Ba", 0.7943, 0.0845, 0.8655], ["Ti", 0.9805, 0.3602, 0.9331], ["O", 0.9763, 0.4771, 0.6465], ["O", 0.1545, 0.0184, 0.9084], ["Ti", 0.046, 0.6437, 0.8908], ["O", 0.6258, 0.4453, 0.9153], ["N", 0.0082, 0.0134, 0.9592], ["Ti", 0.8195, 0.2606, 0.7961], ["O", 0.4838, 0.0535, 0.778], ["O", 0.7582, 0.2729, 0.8308], ["O", 0.3311, 0.1903, 0.7535], ["O", 0.4561, 0.2408, 0.8072], ["O", 0.8861, 0.6171, 0.9063], ["Ba", 0.9305, 0.5911, 0.8083], ["O", 0.6509, 0.0334, 0.9116], ["Ti", 0.8303, 0.9533, 0.7854], ["O", 0.0011, 0.7777, 0.6978], ["O", 0.3713, 0.0314, 0.6999], ["O", 0.8403, 0.1766, 0.9578], ["Ti", 0.8487, 0.0109, 0.9418]]}, "structure_after_r2scan": {"lattice_angstrom": [[9.567, 5.524, 0.0], [-9.567, 5.524, 0.0], [0.0, 0.0, 46.193]], "sites_fractional": [["Ga", 0.0026, 0.4977, 0.6078], ["Ga", 0.1715, 0.8318, 0.6082], ["Ga", 0.0034, 0.9981, 0.6066], ["Ga", 0.1631, 0.3289, 0.6088], ["Ga", 0.3538, 0.6682, 0.6074], ["Ga", 0.3365, 0.1688, 0.6046], ["Ga", 0.502, 0.5182, 0.6063], ["Ga", 0.6543, 0.8161, 0.6068], ["Ga", 0.5045, 0.0022, 0.6065], ["Ga", 0.6678, 0.3389, 0.607], ["Ga", 0.8393, 0.67, 0.6078], ["Ga", 0.8312, 0.1617, 0.6092], ["N", 0.1766, 0.6652, 0.596], ["N", 0.3362, 0.0007, 0.5931], ["N", 0.1678, 0.1665, 0.5928], ["N", 0.3265, 0.493, 0.5928], ["N", 0.5036, 0.8397, 0.5916], ["N", 0.5012, 0.3431, 0.5947], ["N", 0.6752, 0.6659, 0.5914], ["N", 0.8286, 0.9915, 0.596], ["N", 0.6685, 0.1701, 0.5937], ["N", 0.8386, 0.5037, 0.5935], ["N", 0.0074, 0.8334, 0.5934], ["N", 0.9982, 0.328, 0.594], ["Ga", 0.1682, 0.6664, 0.5523], ["Ga", 0.3334, 0.9992, 0.551], ["Ga", 0.1666, 0.1673, 0.551], ["Ga", 0.3316, 0.4984, 0.5508], ["Ga", 0.5003, 0.8344, 0.5502], ["Ga", 0.5009, 0.3355, 0.5514], ["Ga", 0.6683, 0.6667, 0.5502], ["Ga", 0.8322, 0.9989, 0.5522], ["Ga", 0.6672, 0.1671, 0.5515], ["Ga", 0.8342, 0.5011, 0.5515], ["Ga", 0.0009, 0.833, 0.5514], ["Ga", 0.9998, 0.3325, 0.5518], ["N", 0.0, 0.5, 0.5373], ["N", 0.1667, 0.8333, 0.5373], ["N", 0.0, 0.0, 0.5373], ["N", 0.1667, 0.3333, 0.5373], ["N", 0.3333, 0.6667, 0.5373], ["N", 0.3333, 0.1667, 0.5373], ["N", 0.5, 0.5, 0.5373], ["N", 0.6667, 0.8333, 0.5373], ["N", 0.5, 0.0, 0.5373], ["N", 0.6667, 0.3333, 0.5373], ["N", 0.8333, 0.6667, 0.5373], ["N", 0.8333, 0.1667, 0.5373], ["Ga", 0.0, 0.5, 0.4949], ["Ga", 0.1667, 0.8333, 0.4949], ["Ga", 0.0, 0.0, 0.4949], ["Ga", 0.1667, 0.3333, 0.4949], ["Ga", 0.3333, 0.6667, 0.4949], ["Ga", 0.3333, 0.1667, 0.4949], ["Ga", 0.5, 0.5, 0.4949], ["Ga", 0.6667, 0.8333, 0.4949], ["Ga", 0.5, 0.0, 0.4949], ["Ga", 0.6667, 0.3333, 0.4949], ["Ga", 0.8333, 0.6667, 0.4949], ["Ga", 0.8333, 0.1667, 0.4949], ["N", 0.1667, 0.6667, 0.4811], ["N", 0.3333, 1.0, 0.4811], ["N", 0.1667, 0.1667, 0.4811], ["N", 0.3333, 0.5, 0.4811], ["N", 0.5, 0.8333, 0.4811], ["N", 0.5, 0.3333, 0.4811], ["N", 0.6667, 0.6667, 0.4811], ["N", 0.8333, 1.0, 0.4811], ["N", 0.6667, 0.1667, 0.4811], ["N", 0.8333, 0.5, 0.4811], ["N", 0.0, 0.8333, 0.4811], ["N", 1.0, 0.3333, 0.4811], ["Ga", 0.1667, 0.6667, 0.4387], ["Ga", 0.3333, 1.0, 0.4387], ["Ga", 0.1667, 0.1667, 0.4387], ["Ga", 0.3333, 0.5, 0.4387], ["Ga", 0.5, 0.8333, 0.4387], ["Ga", 0.5, 0.3333, 0.4387], ["Ga", 0.6667, 0.6667, 0.4387], ["Ga", 0.8333, 1.0, 0.4387], ["Ga", 0.6667, 0.1667, 0.4387], ["Ga", 0.8333, 0.5, 0.4387], ["Ga", 0.0, 0.8333, 0.4387], ["Ga", 1.0, 0.3333, 0.4387], ["N", 0.0, 0.5, 0.4249], ["N", 0.1667, 0.8333, 0.4249], ["N", 0.0, 0.0, 0.4249], ["N", 0.1667, 0.3333, 0.4249], ["N", 0.3333, 0.6667, 0.4249], ["N", 0.3333, 0.1667, 0.4249], ["N", 0.5, 0.5, 0.4249], ["N", 0.6667, 0.8333, 0.4249], ["N", 0.5, 0.0, 0.4249], ["N", 0.6667, 0.3333, 0.4249], ["N", 0.8333, 0.6667, 0.4249], ["N", 0.8333, 0.1667, 0.4249], ["Ga", 0.0, 0.5, 0.3825], ["Ga", 0.1667, 0.8333, 0.3825], ["Ga", 0.0, 0.0, 0.3825], ["Ga", 0.1667, 0.3333, 0.3825], ["Ga", 0.3333, 0.6667, 0.3825], ["Ga", 0.3333, 0.1667, 0.3825], ["Ga", 0.5, 0.5, 0.3825], ["Ga", 0.6667, 0.8333, 0.3825], ["Ga", 0.5, 0.0, 0.3825], ["Ga", 0.6667, 0.3333, 0.3825], ["Ga", 0.8333, 0.6667, 0.3825], ["Ga", 0.8333, 0.1667, 0.3825], ["N", 0.1667, 0.6667, 0.3686], ["N", 0.3333, 1.0, 0.3686], ["N", 0.1667, 0.1667, 0.3686], ["N", 0.3333, 0.5, 0.3686], ["N", 0.5, 0.8333, 0.3686], ["N", 0.5, 0.3333, 0.3686], ["N", 0.6667, 0.6667, 0.3686], ["N", 0.8333, 1.0, 0.3686], ["N", 0.6667, 0.1667, 0.3686], ["N", 0.8333, 0.5, 0.3686], ["N", 0.0, 0.8333, 0.3686], ["N", 1.0, 0.3333, 0.3686], ["H", 0.3333, 1.0, 0.3466], ["H", 0.1667, 0.1667, 0.3466], ["H", 0.3333, 0.5, 0.3466], ["H", 0.5, 0.8333, 0.3466], ["H", 0.6667, 0.6667, 0.3466], ["H", 0.6667, 0.1667, 0.3466], ["H", 0.8333, 0.5, 0.3466], ["H", 0.0, 0.8333, 0.3466], ["H", 1.0, 0.3333, 0.3466], ["Ga", 0.993, 0.4989, 0.9999], ["Ga", 0.1649, 0.8313, 1.0], ["Ga", 0.999, 0.0027, 0.0], ["Ga", 0.1606, 0.3362, 0.999], ["Ga", 0.334, 0.6642, 0.0007], ["Ga", 0.3325, 0.167, 0.002], ["Ga", 0.4955, 0.4961, 0.0001], ["Ga", 0.667, 0.8358, 0.9978], ["Ga", 0.5004, 0.0027, 0.0005], ["Ga", 0.6642, 0.3326, 0.0008], ["Ga", 0.8282, 0.6641, 0.9997], ["Ga", 0.8318, 0.1691, 0.9999], ["N", 0.1645, 0.6643, 0.0129], ["N", 0.3315, 0.9985, 0.0145], ["N", 0.1658, 0.1714, 0.0138], ["N", 0.3301, 0.4963, 0.0145], ["N", 0.5007, 0.8343, 0.0132], ["N", 0.4988, 0.3331, 0.0146], ["N", 0.6616, 0.6668, 0.0127], ["N", 0.8316, 0.0018, 0.0136], ["N", 0.6673, 0.1685, 0.0145], ["N", 0.8293, 0.4999, 0.0148], ["N", 0.9966, 0.832, 0.0133], ["N", 0.9963, 0.3344, 0.0141], ["Ga", 0.1663, 0.6662, 0.0557], ["Ga", 0.3333, 0.9995, 0.0564], ["Ga", 0.1663, 0.1679, 0.056], ["Ga", 0.3327, 0.4989, 0.0562], ["Ga", 0.5009, 0.8337, 0.0556], ["Ga", 0.5002, 0.3337, 0.0565], ["Ga", 0.6659, 0.667, 0.0554], ["Ga", 0.8329, 0.0002, 0.0558], ["Ga", 0.6672, 0.1671, 0.0563], ["Ga", 0.8329, 0.5001, 0.0564], ["Ga", 0.9993, 0.833, 0.0557], ["Ga", 0.9997, 0.3334, 0.0561], ["N", 0.0, 0.5, 0.0701], ["N", 0.1667, 0.8333, 0.0701], ["N", 0.0, 0.0, 0.0701], ["N", 0.1667, 0.3333, 0.0701], ["N", 0.3333, 0.6667, 0.0701], ["N", 0.3333, 0.1667, 0.0701], ["N", 0.5, 0.5, 0.0701], ["N", 0.6667, 0.8333, 0.0701], ["N", 0.5, 0.0, 0.0701], ["N", 0.6667, 0.3333, 0.0701], ["N", 0.8333, 0.6667, 0.0701], ["N", 0.8333, 0.1667, 0.0701], ["Ga", 0.0, 0.5, 0.1124], ["Ga", 0.1667, 0.8333, 0.1124], ["Ga", 0.0, 0.0, 0.1124], ["Ga", 0.1667, 0.3333, 0.1124], ["Ga", 0.3333, 0.6667, 0.1124], ["Ga", 0.3333, 0.1667, 0.1124], ["Ga", 0.5, 0.5, 0.1124], ["Ga", 0.6667, 0.8333, 0.1124], ["Ga", 0.5, 0.0, 0.1124], ["Ga", 0.6667, 0.3333, 0.1124], ["Ga", 0.8333, 0.6667, 0.1124], ["Ga", 0.8333, 0.1667, 0.1124], ["N", 0.1667, 0.6667, 0.1263], ["N", 0.3333, 1.0, 0.1263], ["N", 0.1667, 0.1667, 0.1263], ["N", 0.3333, 0.5, 0.1263], ["N", 0.5, 0.8333, 0.1263], ["N", 0.5, 0.3333, 0.1263], ["N", 0.6667, 0.6667, 0.1263], ["N", 0.8333, 1.0, 0.1263], ["N", 0.6667, 0.1667, 0.1263], ["N", 0.8333, 0.5, 0.1263], ["N", 0.0, 0.8333, 0.1263], ["N", 1.0, 0.3333, 0.1263], ["Ga", 0.1667, 0.6667, 0.1687], ["Ga", 0.3333, 1.0, 0.1687], ["Ga", 0.1667, 0.1667, 0.1687], ["Ga", 0.3333, 0.5, 0.1687], ["Ga", 0.5, 0.8333, 0.1687], ["Ga", 0.5, 0.3333, 0.1687], ["Ga", 0.6667, 0.6667, 0.1687], ["Ga", 0.8333, 1.0, 0.1687], ["Ga", 0.6667, 0.1667, 0.1687], ["Ga", 0.8333, 0.5, 0.1687], ["Ga", 0.0, 0.8333, 0.1687], ["Ga", 1.0, 0.3333, 0.1687], ["N", 0.0, 0.5, 0.1825], ["N", 0.1667, 0.8333, 0.1825], ["N", 0.0, 0.0, 0.1825], ["N", 0.1667, 0.3333, 0.1825], ["N", 0.3333, 0.6667, 0.1825], ["N", 0.3333, 0.1667, 0.1825], ["N", 0.5, 0.5, 0.1825], ["N", 0.6667, 0.8333, 0.1825], ["N", 0.5, 0.0, 0.1825], ["N", 0.6667, 0.3333, 0.1825], ["N", 0.8333, 0.6667, 0.1825], ["N", 0.8333, 0.1667, 0.1825], ["Ga", 0.0, 0.5, 0.2249], ["Ga", 0.1667, 0.8333, 0.2249], ["Ga", 0.0, 0.0, 0.2249], ["Ga", 0.1667, 0.3333, 0.2249], ["Ga", 0.3333, 0.6667, 0.2249], ["Ga", 0.3333, 0.1667, 0.2249], ["Ga", 0.5, 0.5, 0.2249], ["Ga", 0.6667, 0.8333, 0.2249], ["Ga", 0.5, 0.0, 0.2249], ["Ga", 0.6667, 0.3333, 0.2249], ["Ga", 0.8333, 0.6667, 0.2249], ["Ga", 0.8333, 0.1667, 0.2249], ["N", 0.1667, 0.6667, 0.2388], ["N", 0.3333, 1.0, 0.2388], ["N", 0.1667, 0.1667, 0.2388], ["N", 0.3333, 0.5, 0.2388], ["N", 0.5, 0.8333, 0.2388], ["N", 0.5, 0.3333, 0.2388], ["N", 0.6667, 0.6667, 0.2388], ["N", 0.8333, 1.0, 0.2388], ["N", 0.6667, 0.1667, 0.2388], ["N", 0.8333, 0.5, 0.2388], ["N", 0.0, 0.8333, 0.2388], ["N", 1.0, 0.3333, 0.2388], ["H", 0.3333, 1.0, 0.2608], ["H", 0.1667, 0.1667, 0.2608], ["H", 0.3333, 0.5, 0.2608], ["H", 0.5, 0.8333, 0.2608], ["H", 0.6667, 0.6667, 0.2608], ["H", 0.6667, 0.1667, 0.2608], ["H", 0.8333, 0.5, 0.2608], ["H", 0.0, 0.8333, 0.2608], ["H", 1.0, 0.3333, 0.2608], ["O", 0.508, 0.6727, 0.6327], ["Ti", 0.4898, 0.7137, 0.832], ["O", 0.8168, 0.1652, 0.6489], ["Ti", 0.6416, 0.6529, 0.7584], ["O", 0.1725, 0.3843, 0.7329], ["Ti", 0.3448, 0.995, 0.6621], ["O", 0.9572, 0.0191, 0.7604], ["O", 0.6518, 0.0691, 0.7303], ["O", 0.9462, 0.4747, 0.9609], ["O", 0.1774, 0.0342, 0.805], ["O", 0.478, 0.8034, 0.7966], ["O", 0.5367, 0.4604, 0.773], ["Ti", 0.7228, 0.2596, 0.7325], ["O", 0.7441, 0.742, 0.7948], ["O", 0.3738, 0.3372, 0.6926], ["O", 0.0705, 0.6046, 0.8535], ["Ti", 0.4539, 0.2981, 0.9329], ["Ti", 0.8161, 0.3237, 0.6609], ["O", 0.6456, 0.3201, 0.9609], ["O", 0.8953, 0.2948, 0.75], ["O", 0.3559, 0.6466, 0.962], ["Ti", 0.3357, 0.4721, 0.7111], ["N", 0.0085, 0.3651, 0.8002], ["O", 0.3192, 0.5878, 0.6883], ["O", 0.0169, 0.2462, 0.9086], ["Ti", 0.7844, 0.7551, 0.8356], ["O", 0.3919, 0.5865, 0.9089], ["O", 0.7328, 0.5764, 0.8428], ["Ba", 0.6783, 0.6971, 0.9096], ["O", 0.3646, 0.7389, 0.8554], ["O", 0.1942, 0.8077, 0.8882], ["N", 0.1581, 0.0879, 0.6993], ["O", 0.4863, 0.979, 0.6467], ["Ti", 0.9423, 0.8525, 0.6723], ["Ti", 0.524, 0.2927, 0.7712], ["Ba", 0.6821, 0.5223, 0.6921], ["O", 0.0959, 0.5262, 0.9114], ["O", 0.878, 0.9715, 0.906], ["O", 0.46, 0.4566, 0.9602], ["Ti", 0.3277, 0.4894, 0.9412], ["O", 0.7332, 0.0573, 0.789], ["Ba", 0.0974, 0.6078, 0.6948], ["Ti", 0.1628, 0.9963, 0.9465], ["O", 0.7048, 0.8605, 0.9579], ["O", 0.809, 0.3261, 0.9173], ["O", 0.8131, 0.877, 0.6889], ["O", 0.8351, 0.7061, 0.6464], ["Ti", 0.0618, 0.0005, 0.8369], ["O", 0.7123, 0.3293, 0.7731], ["Ti", 0.7852, 0.4845, 0.9381], ["Ti", 0.5577, 0.9455, 0.7642], ["Ti", 0.2897, 0.7184, 0.7775], ["O", 0.2676, 0.5467, 0.7797], ["O", 0.9825, 0.8182, 0.8471], ["Ti", 0.6382, 0.153, 0.9343], ["O", 0.3252, 0.1531, 0.9619], ["O", 0.3602, 0.9984, 0.8453], ["O", 0.1707, 0.8456, 0.9599], ["Ba", 0.0722, 0.8777, 0.7479], ["O", 0.4106, 0.5304, 0.8321], ["N", 0.3052, 0.3036, 0.9135], ["N", 0.2243, 0.8067, 0.8056], ["O", 0.1438, 0.3727, 0.9593], ["Ba", 0.203, 0.4557, 0.8671], ["N", 0.6543, 0.7915, 0.853], ["O", 0.1321, 0.1671, 0.8602], ["N", 0.8211, 0.357, 0.6995], ["O", 0.1674, 0.3111, 0.6485], ["O", 0.1886, 0.8402, 0.6487], ["Ti", 0.3404, 0.0206, 0.8075], ["O", 0.0419, 0.0145, 0.6458], ["Ba", 0.9351, 0.1337, 0.7135], ["O", 0.7965, 0.6215, 0.9609], ["O", 0.3913, 0.8149, 0.7448], ["Ba", 0.5543, 0.829, 0.6946], ["Ba", 0.3904, 0.8252, 0.9226], ["O", 0.6726, 0.3462, 0.6467], ["Ti", 0.242, 0.7967, 0.8481], ["N", 0.9037, 0.9834, 0.8222], ["Ba", 0.579, 0.3183, 0.8605], ["Ti", 0.1985, 0.176, 0.6644], ["Ti", 0.077, 0.4371, 0.7635], ["Ba", 0.2601, 0.3154, 0.7972], ["O", 0.4967, 0.1691, 0.9149], ["O", 0.5588, 0.281, 0.7275], ["O", 0.093, 0.6112, 0.758], ["Ti", 0.1312, 0.1632, 0.9007], ["O", 0.6616, 0.8417, 0.7543], ["O", 0.3386, 0.1491, 0.6454], ["O", 0.7818, 0.6554, 0.7425], ["O", 0.5119, 0.591, 0.7251], ["O", 0.5254, 0.022, 0.9616], ["Ti", 0.3524, 0.1788, 0.7154], ["Ba", 0.7945, 0.0818, 0.8647], ["Ti", 0.9783, 0.3589, 0.9342], ["O", 0.9775, 0.4773, 0.6471], ["O", 0.1502, 0.0099, 0.9084], ["Ti", 0.0433, 0.6368, 0.8916], ["O", 0.6186, 0.4416, 0.9158], ["N", 0.0124, 0.0188, 0.9591], ["Ti", 0.8149, 0.2525, 0.7955], ["O", 0.4751, 0.0458, 0.7784], ["O", 0.7571, 0.2706, 0.8304], ["O", 0.3249, 0.182, 0.7533], ["O", 0.4495, 0.2323, 0.8075], ["O", 0.8832, 0.6113, 0.9069], ["Ba", 0.923, 0.5801, 0.8092], ["O", 0.6545, 0.0321, 0.9116], ["Ti", 0.8179, 0.9444, 0.7848], ["O", 0.9909, 0.7639, 0.698], ["O", 0.3684, 0.0224, 0.7002], ["O", 0.8407, 0.1761, 0.9587], ["Ti", 0.8529, 0.0155, 0.9412]]}, "definitions": "The barrier for holes is the channel's valence edge less the insulator's, and that for electrons is the insulator's conduction edge less the channel's. By our own rule, the glass's valence edge passes over one filled level for every 20 anions, which in oxides usually puts it 0.2 to 0.7 eV under the highest, and with nitrogen can put it further. Its conduction edge passes over up to as many empty levels that are spread over fewer than ten atoms.", "run_times": ["r²SCAN and HSE06 on the channel's crystal (4 atoms): 11 s on 16 vCPUs (Intel Xeon).", "melt, quench and vibrations of the glass with PET-MAD, 6 runs (97 atoms): 1,449 to 1,665 s each on 4 vCPUs (AMD EPYC).", "r²SCAN relaxation of the glass in the DFT code, 6 runs (97 atoms): 287 to 1,271 s each on 16 vCPUs (Intel Xeon).", "levels of the glass in the DFT code, once with HSE06 and twice with dielectric-dependent PBE0, 6 runs (97 atoms): 453 to 743 s each on 16 vCPUs (Intel Xeon).", "melt and quench of the insulator on the channel with PET-MAD, 10 runs (281 atoms): 1,056 to 3,447 s each on 16 vCPUs (AMD EPYC).", "r²SCAN relaxation of the stack in the DFT code, 10 runs (371 atoms): 430 to 963 s each on 16 vCPUs (Intel Xeon)."]}